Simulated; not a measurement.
{"formula": "Zr4Fe3Rh", "space_group": "Pmmm", "property": "Bader charges", "method": {"name": "r²SCAN, with Bader's analysis of the density", "program": "our DFT code", "known_error": "In our tests on over 100 crystals, our DFT code's and VASP's mean charges of an element differed by 0.01 e in the median, and by about 0.3 e at most, in perchlorates, where our DFT code's match a calculation with all the electrons."}, "notes": ["Sites are numbered by element in the order of the structure's list, and are given only where an element's atoms differ by 0.05 e or more.", "A Bader charge is not an oxidation state: in a salt it's usually smaller, and in an alloy it also counts how the atoms share the space.", "Our own script averages the atoms' charges, and gives any maximum of the density on a bond between two like atoms of a non-metal or metalloid to those atoms.", "Electrons between the atoms, as in an electride, count as an atom's unless the density has a maximum there.", "The remaining notes are on the crystal's structure and ground state.", "r²SCAN puts the magnetic metals Cr, Fe and Co too low in energy beside many of their compounds, so one that has been made can seem unstable, most of all where that element is among its competing phases.", "r²SCAN can give a metal moments that are too large, or that the real one lacks, and can choose the wrong order."], "caution": "The crystal's structure or ground state is in some doubt; see the notes after the results.", "structure": {"cell": {"a": 3.219, "b": 4.592, "c": 9.113}, "sites": [["Zr", "1a", 0, 0, 0], ["Zr", "1c", 0, 0, 0.5], ["Zr", "2r", 0, 0.5, 0.2423], ["Fe", "1f", 0.5, 0.5, 0], ["Fe", "2s", 0.5, 0, 0.2524], ["Rh", "1h", 0.5, 0.5, 0.5]], "relaxed_in": "r²SCAN", "starting_structure": "a calculated one from the Alexandria database"}, "values": {"mean_charges_e": {"Zr": 1.31, "Fe": -1.18, "Rh": -1.71}, "charges_of_unlike_sites_e": {"Zr1": 1.24, "Zr2": 1.4, "Zr3": 1.3, "Fe1": -1.29, "Fe2": -1.13}, "mean_basin_volumes_Å3": {"Zr": 14.4, "Fe": 18.3, "Rh": 22.2}}, "ground_state": {"method": "r²SCAN", "program": "our DFT code", "energy_above_hull_meV_per_atom": 89, "magnetic_order": "ferrimagnetic", "kind_of_order_is_decided_in_this_method": false}, "notes_on_the_results": {"notes": ["The remaining notes are on the crystal's structure and ground state.", "The magnetic order is undecided, since the lowest states are too close to rank with confidence."]}, "run_times": {"this_property": ["Our DFT code, r²SCAN single point with Bader charges (8 atoms, 640 k-points, spin-polarised): 57 s on 16 vCPUs (AMD EPYC)."]}}